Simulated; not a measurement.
{"formula": "K3MnO3Se", "space_group": "R3c", "property": "band gap", "method": {"name": "HSE06, without phonons or spin–orbit coupling", "program": "dft", "known_error": "In our tests on 44 magnetic insulators of 3d metals, HSE06 missed the measured gap, mostly an edge of absorption, by 0.7 eV on average, and was usually too wide."}, "notes": ["HSE06's band edges were sought on its k-mesh, at points where the ground state's bands lie at or near their edges, and where its own levels pointed to a narrower gap. So a place that symmetry doesn't fix is usually taken from those bands, and is only rough.", "Excitations within a partly filled d shell can absorb light far below this gap.", "Coordinates of k are in the reciprocal axes of the conventional cell.", "The remaining notes are on the crystal's structure and ground state.", "r²SCAN can choose the wrong magnetic order, or give one to a crystal that really has none."], "structure": {"cell": {"a": 9.592, "c": 13.222}, "sites": [["K", "18b", 0.0047, 0.3204, 0], ["Mn", "6a", 0, 0, 0.292], ["O", "18b", 0.0057, 0.1707, 0.8255], ["Se", "6a", 0, 0, 0.1157]], "relaxed_in": "r²SCAN", "starting_structure": "a calculated one, made by putting other elements into a structure from the Materials Project or the Crystallography Open Database and relaxing it with the learned potential PET-OMat"}, "values": {"band_gap_eV": 2.97, "gap_type": "direct", "valence_top_at": "near k = (0, 0, 1)", "conduction_bottom_at": "near k = (0, 0, 1)", "least_direct_gap_eV": 2.97}, "ground_state": {"method": "r²SCAN", "program": "dft", "energy_above_hull_meV_per_atom": 23, "band_gap_eV": 1.86, "magnetic_order": "antiferromagnetic"}, "run_times": {"this_property": ["HSE06 single point with band energies (16 atoms, 3×3×3 k-mesh, bands at 5 k-points, spin-polarised): 2.0 min on 16 vCPUs (Intel Xeon)."]}}